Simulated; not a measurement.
{"material": "amorphous Zr₆₅Ni₃₅", "nominal_atomic_percent": {"Ni": 35.0, "Zr": 65.0}, "how_its_cells_were_made": "The learned potential PET-MAD-S 1.6 cooled 6 melts of about 100 atoms (starting temperature 1900 to 2100 K) at 15 to 16 K/ps, with its pressure corrected to DFT's, to 45% of their starting temperature, and then to 300 K in a few ps. VASP, in r²SCAN at one k-point, without spin, then relaxed each glass's atoms and volume at 0 K. So fast a quench leaves more disorder than a real glass has, and the composition may really crystallise or unmix.", "cell": "Number 4 of 6. One cell's values scatter about the glass's.", "atoms_in_the_cell": {"Ni": 35, "Zr": 65}, "structure": {"method": "A learned potential's quench, relaxed in r²SCAN by VASP.", "cubic_cell_side_angstrom": 12.271, "positions_angstrom": {"Ni": [[11.47, 0.95, 6.29], [0.44, 5.94, 5.81], [1.65, 1.86, 6.54], [1.92, 5.02, 1.51], [8.13, 5.97, 6.56], [4.72, 10.2, 11.41], [2.89, 7.45, 7.13], [5.12, 3.46, 5.18], [7.15, 3.91, 1.28], [10.7, 7.46, 6.12], [7.95, 1.54, 10.81], [1.6, 3.44, 8.84], [8.07, 1.61, 4.15], [1.37, 10.16, 7.77], [4.67, 11.9, 1.37], [6.18, 9.35, 4.23], [10.57, 7.83, 0.73], [2.45, 9.23, 3.14], [8.58, 10.13, 4.67], [0.57, 1.47, 4.1], [3.56, 2.82, 10.66], [1.03, 0.2, 0.16], [0.19, 10.05, 3.59], [9.81, 3.76, 2.18], [8.51, 4.04, 9.17], [7.27, 5.64, 11.77], [11.88, 4.62, 10.17], [3.31, 10.98, 9.34], [5.84, 5.86, 4.97], [10.49, 8.32, 3.65], [7.39, 1.93, 8.21], [3.77, 0.22, 6.76], [5.65, 1.77, 12.17], [2.09, 6.39, 3.85], [9.26, 11.46, 1.04]], "Zr": [[2.89, 8.46, 9.53], [10.77, 9.91, 5.75], [11.65, 1.72, 1.55], [3.19, 1.82, 4.63], [8.43, 1.64, 1.51], [0.97, 4.02, 3.77], [6.82, 11.64, 12.07], [11.86, 8.42, 8.49], [3.2, 7.08, 1.41], [5.68, 7.52, 7.09], [8.84, 8.68, 7.92], [10.47, 2.44, 4.28], [4.21, 7.73, 4.38], [6.07, 9.51, 9.34], [0.23, 7.43, 2.44], [12.2, 3.58, 6.73], [3.77, 9.99, 6.89], [5.43, 0.29, 9.02], [10.07, 9.64, 10.78], [6.21, 3.3, 10.19], [8.97, 6.04, 1.48], [6.16, 4.42, 7.26], [6.73, 10.5, 6.46], [1.58, 0.57, 8.69], [10.15, 6.5, 10.76], [10.23, 5.64, 7.92], [1.16, 8.36, 5.44], [10.48, 5.53, 4.43], [7.63, 8.48, 11.85], [9.4, 3.56, 11.58], [0.65, 7.64, 11.5], [11.02, 11.36, 8.4], [8.64, 9.24, 2.14], [4.89, 4.46, 0.29], [0.51, 2.39, 11.07], [5.43, 1.84, 2.49], [2.22, 4.93, 11.19], [3.83, 2.61, 8.0], [3.44, 0.38, 11.44], [10.41, 2.15, 8.86], [4.17, 11.13, 4.02], [5.06, 7.4, 11.47], [10.45, 11.82, 3.4], [11.69, 10.21, 1.06], [8.28, 11.75, 9.22], [1.04, 5.98, 8.49], [7.37, 6.42, 9.41], [2.54, 9.82, 0.49], [7.44, 4.14, 3.83], [2.6, 2.53, 1.34], [1.71, 11.98, 2.49], [6.25, 6.71, 2.1], [8.05, 7.56, 4.7], [3.07, 5.01, 6.12], [8.86, 3.36, 6.51], [9.04, 0.25, 6.21], [11.79, 4.81, 0.81], [10.46, 0.33, 11.3], [0.73, 10.66, 10.58], [4.13, 4.6, 3.18], [1.21, 11.65, 5.64], [6.1, 1.31, 5.83], [4.2, 5.55, 9.11], [5.35, 9.46, 1.71], [7.11, 11.68, 3.25]]}}, "density": {"method": "The volume that VASP's r²SCAN gave after the learned potential's quench.", "known_error": "Against 31 measured amorphous metals it was 3% high on average, and its root-mean-square error in a change was 9%.", "g_per_cm3": 7.18}, "resistivity": {"method": "Calculated by the Kubo–Greenwood formula, in r²SCAN without spin, by our plane-wave PAW DFT code, at 500 eV on a shifted 3×3×3 mesh. The formula's delta function is broadened to a half-width of 0.1 eV at 1/e of its height. The conductivity is averaged over the axes. The structure is VASP's relaxed one, with no thermal motion, so the temperature enters only by the Fermi function. Spin–orbit coupling, localisation beyond the cell, and a real sample's impurities, voids and surfaces are left out.", "known_error": "It narrowly missed our bar on 93 measured amorphous metals with under 40% of Mn, Fe and Co. It was about 10% low on average, and the root-mean-square error of the logarithm was 26% (32% among films), against 53% for one constant. By a split made afterwards, the 71 that are based on transition metals give 21% against 28%, with 83% of clearly different pairs in the right order, where our bar is 85%. All ten that measure over 300 µΩ cm came out at 0.4 to 0.7 of that. Only one of the 93 held nitrogen, and none was a boride or phosphide of an early transition metal.", "cautions": ["Some of these results are doubtful; see the notes after them."], "at_300_k_microohm_cm": 174.0, "at_other_broadenings_microohm_cm": {"0.05 eV": 179.0, "0.2 eV": 166.0, "0.4 eV": 160.0}, "notes_on_the_results": {"cautions": ["In this cell, the program found no broadening at which the conductivity is level at 300 K.", "Among the checked alloys that were calculated at 100 to 200 µΩ cm, one constant did as well as this method (22%), so a small difference from another such alloy may not be real."]}}, "density_of_states": {"method": "Our sums over the same levels, in r²SCAN without spin, by our plane-wave PAW DFT code, each broadened by exp(−x²/s²) with s = 0.15 eV, and counting both spins.", "known_error": "It wasn't checked against measurements. A measured Sommerfeld coefficient is larger than the bare one, by the electrons' coupling to vibrations and spins.", "at_the_fermi_level_per_ev_and_atom": 0.94}, "run_times": ["r²SCAN ground state and Kubo–Greenwood sums in our DFT code (100 atoms): 387 s on 16 vCPUs (AMD EPYC)."]}